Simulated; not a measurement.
{"formula": "In2Te5", "space_group": "C2/m", "property": "lattice thermal conductivity", "of": {"temperature_K": 300}, "method": {"name": "the phonons' Boltzmann equation by relaxation times, with three-phonon and isotope scattering, and wave-like tunnelling between branches, on forces from r²SCAN+rVV10", "program": "The DFT code and phono3py 4.13, with our own scripts for the force constants", "known_error": "In our tests near 300 K, some in PBEsol, crystals that were too anharmonic for this method or had imaginary modes came out at 0.3 to 4 times the measured value."}, "notes": ["An element's sites are numbered in the order in which the structure lists them.", "Wavevectors q are in the reciprocal axes of the conventional cell.", "The values leave out spin–orbit coupling.", "The remaining notes are on the crystal's structure and ground state.", "Without spin–orbit coupling, a narrow gap in r²SCAN+rVV10 of a compound of Sb, Te, Hg or Tl can be too wide as well as too narrow."], "caution": "Some of these results are doubtful; see the notes after them.", "structure": {"cell": {"a": 13.619, "b": 4.325, "c": 9.984, "beta": 124.38}, "sites": [["In", "4i", 0.3837, 0, 0.6017], ["Te", "2a", 0, 0, 0], ["Te", "4i", 0.1795, 0, 0.6185], ["Te", "4i", 0.3996, 0, 0.1051]], "relaxed_in": "r²SCAN+rVV10", "starting_structure": "a calculated one from the Alexandria database"}, "values": {"conductivity_W_per_m_K": null}, "ground_state": {"method": "r²SCAN+rVV10", "program": "dft", "energy_above_hull_meV_per_atom": 0, "magnetic_order": "none"}, "notes_on_the_results": {"notes": ["The conductivity isn't settled, since the fitted force constants give imaginary phonons, among them one of 7i cm⁻¹ at q = (1, 0, 1/2) (in the Brillouin zone of C2/m), moving the atoms mostly along b, with 68% of its kinetic energy on Te (35% on Te1 and 32% on Te2) and 32% on In, which may be the fit's error or a real instability.", "With the imaginary modes simply left out, phono3py gives 1.7 W/(m K) at 300 K, as a mean over directions, with principal values from 0.62 to 3.5. That is by relaxation times and tunnelling, and without four-phonon scattering. It may be far off, and counts as no value. In our test in DFT, five real crystals with modes of up to 110i cm⁻¹ came out at 0.3 to 1.9 times their measured conductivities.", "Its harmonic spectrum, by frozen waves, leaves it unsettled whether any mode is imaginary. The lowest came out at 3i cm⁻¹ at q = (1, 0, 1/2)."]}, "run_times": {"this_property": ["Drawing of randomly displaced supercells: 1 s on 4 vCPUs (Intel Xeon).", "r²SCAN+rVV10 single point, 126 runs: from 7 s (28 atoms, 2×2×2 k-mesh) to 40 s (21 atoms, 3×3×3 k-mesh) on 16 vCPUs, summing to 28 min.", "r²SCAN+rVV10 single point, 84 runs: from 17 s (21 atoms, 2×2×2 k-mesh) to 37 s (35 atoms, 4 k-points) on 4 vCPUs (AMD EPYC), summing to 33 min.", "r²SCAN DFPT permittivity and Born charges with their ground state (7 atoms, 108 k-points, 375-point k-mesh for the density and further k-points of its own for the field's response): 1.8 min on 16 vCPUs (AMD EPYC).", "phono3py, harmonic phonons, after a fit of force constants to given forces (7 atoms, 1,710 q-points): 55 s on 16 vCPUs (AMD EPYC).", "phono3py, phonon Boltzmann transport by relaxation times with three-phonon scattering, after a fit of force constants to given forces (7 atoms, 1,710 q-points): 6.1 min on 16 vCPUs (AMD EPYC).", "Together these used 12 vCPU-hours."]}}